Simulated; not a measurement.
{"series": "Capture at the (+3/+2) level of v_N in wurtzite AlN, alone and with a neighbouring defect", "what_changes": "the neighbour", "about": "These values are gathered from the members' own records, and the series may have further members that aren't given here. A pair of members is compared in the methods that have both. The methods disagree on it if two put it in opposite orders, each by more than any stated margin, and it's otherwise too close to tell if one is within that margin. Signs are counted likewise. A percentage is null where the mean size is within the margin. Agreement between methods doesn't show that they're right.", "quantities": [{"quantity": "the level above the valence band, in eV", "methods_and_checks": ["DFT, in supercells of 120 to 224 sites, with the screened hybrid HSE06, r²SCAN with 1/ε∞ of exact exchange (DD-r²SCAN), the middle-range hybrid HISS and plain r²SCAN. Each has its own band edges and its own curves, along the line between the two charges' minima. A small v is a vacancy. HSE06's levels passed their lab check, missing 55 measured ones, mostly in Si, Ge and GaN, by 0.13 eV on average (10% of the gap), while HISS's and r²SCAN's failed it. HSE06's differences within a host missed by 0.14 eV, nearly their own mean size, its only three in oxides were about 0.4 eV too shallow, and no gate oxide or silicon nitride was checked."], "members": [{"member": "v_N", "HSE06": 0.83, "DD-r²SCAN": 1.29, "HISS": 1.33}, {"member": "v_Al–v_N", "note": "Its own record has further notes. It's outside the gap in r²SCAN.", "HSE06": 0.46, "DD-r²SCAN": 1.04, "HISS": 1.03}, {"member": "B_Al–v_N", "HSE06": 1.35, "DD-r²SCAN": 1.8, "HISS": 1.85, "r²SCAN": 0.69}, {"member": "C_N–v_N", "note": "It's outside the gap in r²SCAN.", "DD-r²SCAN": 0.68, "HISS": 0.61, "r²SCAN": -0.31}, {"member": "O_N–v_N", "note": "+3 is never the stable charge. Its own record has further notes. It's outside the gap in r²SCAN.", "HSE06": 0.49, "DD-r²SCAN": 1.09, "HISS": 1.04, "r²SCAN": -0.03}, {"member": "Si_Al–v_N", "note": "+3 is never the stable charge. Its own record has further notes. It's outside the gap in r²SCAN.", "HSE06": 0.42, "DD-r²SCAN": 1.01, "HISS": 0.96, "r²SCAN": -0.09}, {"member": "S_N–v_N", "note": "Its own record has further notes. It's outside the gap in r²SCAN.", "HSE06": 0.44, "DD-r²SCAN": 1.03, "HISS": 0.97, "r²SCAN": -0.06}, {"member": "Sc_Al–v_N", "note": "It's outside the gap in r²SCAN.", "HSE06": 0.58, "DD-r²SCAN": 0.98, "HISS": 1.0, "r²SCAN": -0.02}, {"member": "Ga_Al–v_N", "HSE06": 0.84, "DD-r²SCAN": 1.28, "HISS": 1.33, "r²SCAN": 0.2}, {"member": "Y_Al–v_N", "HSE06": 0.84, "DD-r²SCAN": 1.24, "HISS": 1.24}, {"member": "Zr_Al–v_N", "note": "Its own record has further notes.", "HSE06": 0.55, "DD-r²SCAN": 1.12, "HISS": 1.04, "r²SCAN": 0.06}, {"member": "Hf_Al–v_N", "note": "Its own record has further notes. It's outside the gap in r²SCAN.", "HSE06": 0.47, "DD-r²SCAN": 1.04, "HISS": 0.96, "r²SCAN": -0.03}]}, {"quantity": "the mean of the two charges' relaxation energies, in eV", "methods_and_checks": ["DFT, in supercells of 120 to 224 sites, with the screened hybrid HSE06, r²SCAN with 1/ε∞ of exact exchange (DD-r²SCAN), the middle-range hybrid HISS and plain r²SCAN. Each has its own band edges and its own curves, along the line between the two charges' minima. A small v is a vacancy. These missed their lab check: 20 in HSE06, mostly in GaN, were too large by 0.17 eV on average (53% of their mean), as an offset and not a factor, though changes within a host were good to 28%."], "members": [{"member": "v_N", "HSE06": 1.17, "DD-r²SCAN": 1.22, "HISS": 1.27, "r²SCAN": 1.1}, {"member": "v_Al–v_N", "note": "Its own record has further notes. In HSE06, DD-r²SCAN and HISS v_Al–v_N(+2) changes its electronic state on the way to the conduction band, probably as its remaining hole hops to the carrier's atom.", "HSE06": 0.7, "DD-r²SCAN": 0.77, "HISS": 0.83, "r²SCAN": 0.56}, {"member": "B_Al–v_N", "HSE06": 1.32, "DD-r²SCAN": 1.36, "HISS": 1.4, "r²SCAN": 1.26}, {"member": "C_N–v_N", "note": "r²SCAN's rests on an extended curve.", "HSE06": 0.77, "DD-r²SCAN": 0.83, "HISS": 0.88, "r²SCAN": 0.69}, {"member": "O_N–v_N", "note": "+3 is never the stable charge. Its own record has further notes.", "HSE06": 1.29, "DD-r²SCAN": 1.34, "HISS": 1.4, "r²SCAN": 1.22}, {"member": "Si_Al–v_N", "note": "+3 is never the stable charge. Its own record has further notes. r²SCAN's rests on an extended curve.", "HSE06": 1.14, "DD-r²SCAN": 1.19, "HISS": 1.25, "r²SCAN": 1.08}, {"member": "S_N–v_N", "note": "Its own record has further notes.", "HSE06": 1.13, "DD-r²SCAN": 1.19, "HISS": 1.24, "r²SCAN": 1.06}, {"member": "Sc_Al–v_N", "HSE06": 0.97, "DD-r²SCAN": 1.01, "HISS": 1.06, "r²SCAN": 0.9}, {"member": "Ga_Al–v_N", "HSE06": 1.13, "DD-r²SCAN": 1.17, "HISS": 1.22, "r²SCAN": 1.06}, {"member": "Y_Al–v_N", "HSE06": 1.03, "DD-r²SCAN": 1.07, "HISS": 1.12, "r²SCAN": 0.96}, {"member": "Zr_Al–v_N", "note": "Its own record has further notes.", "HSE06": 1.04, "DD-r²SCAN": 1.08, "HISS": 1.13, "r²SCAN": 0.98}, {"member": "Hf_Al–v_N", "note": "Its own record has further notes.", "HSE06": 1.03, "DD-r²SCAN": 1.08, "HISS": 1.12, "r²SCAN": 0.97}], "agreement": {"margin": 0.03, "all methods": {"on_each_member's_sign": {"agree": 12, "disagree": 0}, "on_each_pair's_order": {"agree": 57, "disagree": 0, "too_close_to_tell": 9}}, "DD-r²SCAN against HSE06": {"on_each_member's_sign": {"agree": 12, "disagree": 0}, "on_each_pair's_order": {"agree": 57, "disagree": 0, "too_close_to_tell": 9}, "mean_difference": 0.0492, "mean_absolute_difference_as_percent_of_the_mean_size": 4.6, "mean_absolute_difference_in_changes_between_members_as_percent_of_their_mean_size": 5.3}, "HISS against HSE06": {"on_each_member's_sign": {"agree": 12, "disagree": 0}, "on_each_pair's_order": {"agree": 57, "disagree": 0, "too_close_to_tell": 9}, "mean_absolute_difference_as_percent_of_the_mean_size": 9.4, "mean_absolute_difference_in_changes_between_members_as_percent_of_their_mean_size": 7.5}, "r²SCAN against HSE06": {"on_each_member's_sign": {"agree": 12, "disagree": 0}, "on_each_pair's_order": {"agree": 58, "disagree": 0, "too_close_to_tell": 8}, "mean_difference": -0.0733, "mean_absolute_difference_as_percent_of_the_mean_size": 6.9, "mean_absolute_difference_in_changes_between_members_as_percent_of_their_mean_size": 8.5}}}, {"quantity": "the classical barrier to capturing a hole, in eV, where the level is in the gap and the curves give one under 2.5", "methods_and_checks": ["DFT, in supercells of 120 to 224 sites, with the screened hybrid HSE06, r²SCAN with 1/ε∞ of exact exchange (DD-r²SCAN), the middle-range hybrid HISS and plain r²SCAN. Each has its own band edges and its own curves, along the line between the two charges' minima. A small v is a vacancy. These missed their lab check: half of 16 in HSE06 were 0.12 to 2.3 eV where the measured activation energy is under 0.09, so a high one doesn't show that the real capture is slow."], "members": [{"member": "v_N", "HSE06": 0.02, "DD-r²SCAN": 0.0, "HISS": 0.0}, {"member": "v_Al–v_N", "note": "Its own record has further notes.", "HSE06": 0.03, "DD-r²SCAN": 0.01, "HISS": 0.0}, {"member": "B_Al–v_N", "HSE06": 0.0, "DD-r²SCAN": 0.04, "HISS": 0.04, "r²SCAN": 0.07}, {"member": "C_N–v_N", "DD-r²SCAN": 0.01, "HISS": 0.02}, {"member": "O_N–v_N", "note": "+3 is never the stable charge. Its own record has further notes.", "DD-r²SCAN": 0.01, "HISS": 0.02}, {"member": "Si_Al–v_N", "note": "+3 is never the stable charge. Its own record has further notes.", "DD-r²SCAN": 0.01, "HISS": 0.02}, {"member": "S_N–v_N", "note": "Its own record has further notes.", "DD-r²SCAN": 0.0, "HISS": 0.01}, {"member": "Sc_Al–v_N", "HSE06": 0.04, "DD-r²SCAN": 0.0, "HISS": 0.0}, {"member": "Ga_Al–v_N", "HSE06": 0.02, "DD-r²SCAN": 0.01, "HISS": 0.01}, {"member": "Y_Al–v_N", "HSE06": 0.01, "DD-r²SCAN": 0.01, "HISS": 0.01}, {"member": "Zr_Al–v_N", "note": "Its own record has further notes.", "HSE06": 0.06, "DD-r²SCAN": 0.0, "HISS": 0.0}, {"member": "Hf_Al–v_N", "note": "Its own record has further notes.", "HSE06": 0.08, "DD-r²SCAN": 0.0, "HISS": 0.01}]}]}